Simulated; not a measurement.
{"formula": "CuIrAsO6", "space_group": "P-31c", "property": "magnetic moments under pressure", "method": {"name": "r²SCAN, from cells of slightly less and more volume with the shape and atoms relaxed, at 0 K", "program": "dft", "known_error": "In our tests of r²SCAN on three strongly magnetic metals, the net moment's fall with pressure was within 12% of the measured one in two of them, but three times too small in YFe₂, and in 29 crystals whose d ln m/d ln V was 1 or more, another meta-GGA found no magnetic order in half, and typically differed by a factor of two in the rest."}, "notes": ["The values leave out spin–orbit coupling.", "The remaining notes are on the crystal's structure and ground state.", "r²SCAN binds monovalent Cu in oxides too weakly against divalent Cu and the metal, by about 0.1 eV for each Cu atom in our test against measurement. So it makes Cu₂O unstable against CuO and Cu, though the real one is stable.", "Without a U, r²SCAN can turn an insulating oxide or halide with moments into a metal.", "The magnetic orders were compared without spin–orbit coupling, which is strong on Ir, and can change which is lowest.", "r²SCAN can give a metal moments that are too large, or that the real one lacks, and can choose the wrong order."], "caution": "Some of these results are doubtful; see the notes after them.", "values": {"log_moment_slope_with_log_volume": 0.0, "hydrostatic_bulk_modulus_GPa": 139}, "structure": {"cell": {"a": 4.966, "c": 8.647}, "sites": [["Cu", "2b", 0, 0, 0], ["Ir", "2c", "1/3", "2/3", 0.25], ["As", "2d", "2/3", "1/3", 0.25], ["O", "12i", 0.0164, 0.3613, 0.6328]], "relaxed_in": "r²SCAN", "starting_structure": "a calculated one from the Alexandria database"}, "ground_state": {"method": "r²SCAN", "program": "dft", "energy_above_hull_meV_per_atom": 84, "magnetic_order": "ferromagnetic"}, "notes_on_the_results": {"notes": ["With 2% less and more volume (steps of 0.02 in ln V), and the shape and atoms relaxed, in the same magnetic order, the pressure changes by +2.97 and −2.60 GPa, which is a bulk modulus of 139 GPa. Each 1% of volume changes a by 0.18% and c by 0.65%.", "The integral of the spin density's size, which is 0.34 μB per atom, changes by −0.01% when squeezed and by 0.00% when stretched, so d ln m/d ln V is 0.00. The net moment doesn't change.", "Its elastic constants didn't settle whether the structure is mechanically stable, and these results are for it with its symmetry kept.", "The remaining notes are on the crystal's structure and ground state.", "The Cu and Ir ions lie on a symmetry axis and, by a rough count from the net moment, may have their d level partly filled, and no run started from a Jahn–Teller distortion that alternates from ion to ion. So r²SCAN could have missed a gap that needs such a distortion, or an order of the orbitals or charges.", "Spin–orbit coupling takes the ground state's density of states at the Fermi level from 0.30 to 0.41 per eV per atom."]}, "run_times": {"this_property": ["r²SCAN relaxation in a fixed cell, 5 runs (18 atoms, 600 k-points, spin-polarised): from 24 s (2 steps) to 50 s (4 steps) on 16 vCPUs, summing to 2.9 min."]}}